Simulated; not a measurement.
{"formula": "ZnO", "space_group": "P3m1", "property": "spontaneous polarisation and its reversal", "method": {"name": "r²SCAN, by the Berry phase along a path from a relaxed non-polar structure, at 0 K", "program": "The DFT code, with our own scripts for that structure, the path, the branch and the barrier", "known_error": "In our tests on 22 ferroelectric phases, the polarisation at 0 K was typically 28% from the one measured at finite temperature and usually too high, by half or more in all five with barriers under 5 meV per atom. At worst it was 6.6 times the measured one in SrBi₂Ta₂O₉ and 3.5 times in Sn₂P₂S₆, or 1.9 and 2.3 times other published values, which we took up only after seeing those misses. No measurement tests the barrier or the field."}, "notes": ["The polarisation is the change from the reference, a non-polar structure halfway to the reversed crystal, on the one branch that the Berry phase follows over 7 points of a path from there to the crystal, which are interpolated and not relaxed. It is the charge that this route carries, and one that moves other atoms, or turns whole molecules, can give another size or the opposite sign.", "The reference was relaxed with its symmetry held, and is given with its own axes, origin and order of sites.", "The ideal field comes from the path's steepest slope of the energy against the polarisation, with the whole crystal turning over at once. Real crystals switch at far lower fields, by moving the walls between domains, if they don't break down first.", "References were sought only in the crystal's primitive cell. An antipolar order that needs a larger cell wasn't tried, and could lie far lower, even below the crystal.", "The remaining notes are on the crystal's structure and ground state.", "The gap of an oxide of Zn, Cd, In or tetravalent Sn in r²SCAN is often half the real one."], "caution": "Some of these results are doubtful; see the notes after them.", "structure": {"cell": {"a": 3.229, "c": 15.686}, "sites": [["Zn", "1a", 0, 0, 0], ["Zn", "1a", 0, 0, 0.3334], ["Zn", "1a", 0, 0, 0.6665], ["Zn", "1b", "1/3", "2/3", 0.1669], ["Zn", "1b", "1/3", "2/3", 0.4999], ["Zn", "1c", "2/3", "1/3", 0.8334], ["O", "1a", 0, 0, 0.1261], ["O", "1a", 0, 0, 0.4592], ["O", "1a", 0, 0, 0.7927], ["O", "1b", "1/3", "2/3", 0.2927], ["O", "1b", "1/3", "2/3", 0.6258], ["O", "1c", "2/3", "1/3", 0.9592]], "relaxed_in": "r²SCAN", "starting_structure": "a calculated one from the Alexandria database"}, "values": {"spontaneous_polarisation_μC_per_cm2": 86.4, "switching_barrier_upper_bound_meV_per_atom": 159, "polar_well_depth_upper_bound_meV_per_atom": 55.9, "ideal_switching_field_upper_bound_MV_per_cm": 114, "its_components_along_the_axes_μC_per_cm2": {"c": 86.4}, "quanta_between_branches_μC_per_cm2": {"c": 177}, "shifts_along_the_polarisation_Å": {"Zn1": 0.64, "Zn2": 0.64, "Zn3": 0.64, "Zn4": 0.64, "Zn5": 0.64, "Zn6": 0.64, "O1": 0.0, "O2": 0.0, "O3": 0.0, "O4": 0.0, "O5": 0.0, "O6": 0.0}, "reference_band_gap_eV": 1.57, "reference_energy_above_the_crystal_meV_per_atom": 100, "reference_structure": {"space_group": "Fm-3m", "cell": {"a": 4.267}, "sites": [["Zn", "4a", 0, 0, 0], ["O", "4b", 0.5, 0.5, 0.5]]}}, "ground_state": {"method": "r²SCAN", "program": "dft", "energy_above_hull_meV_per_atom": 0, "magnetic_order": "none"}, "notes_on_the_results": {"notes": ["Those differ slightly, which adds to the error of any difference between the runs, and can by itself fail a check.", "The shifts of the crystal's sites run from the reference to the crystal, and are measured from the mean of the O atoms. The largest shift in any direction is 1.26 Å, of Zn.", "The path has a hump, 50% of the way from the crystal to the reference. It may be far smaller or absent on a better path, and another route could be easier. Without the hump, the barrier would be the reference's own height.", "The path has a gap at every point that was calculated.", "Another reference, in space group C2/c, lies 207 meV per atom above the crystal. Its unrelaxed path's barrier is 232 meV per atom. It gives the same polarisation.", "Another reference, in space group P6_3/mmc, lies 55.9 meV per atom above the crystal, so the polar well is at most that deep. Its unrelaxed path's barrier is 254 meV per atom. It gives the same polarisation."]}, "run_times": {"this_property": ["r²SCAN relaxation, 5 runs (12 atoms): from 12 s (64 k-points, 3 steps) to 28 s (64 k-points, 10 steps) on 4 vCPUs (Intel Xeon), summing to 92 s.", "r²SCAN relaxation, 2 runs (12 atoms): 6 s (70 k-points, 10 steps) and 8 s (363 k-points, 2 steps) on 16 vCPUs.", "r²SCAN single point, 4 runs: from 6 s (2 atoms, 12×12×12 k-mesh) to 27 s (12 atoms, 288 k-points) on 4 vCPUs (Intel Xeon), summing to 58 s.", "r²SCAN single point with band energies, 7 runs: from 4 s (4 atoms, 192 k-points, bands at 10 k-points) to 12 s (12 atoms, 80 k-points, bands at 20 k-points) on 4 vCPUs (Intel Xeon), summing to 43 s.", "r²SCAN single point with band energies (12 atoms, 80 k-points, bands at 157 k-points): 8 s on 16 vCPUs (Intel Xeon).", "r²SCAN single point with Berry-phase polarisation (12 atoms, 432 k-points): 96 s on 4 vCPUs (Intel Xeon).", "r²SCAN single point with Berry-phase polarisation, 16 runs (12 atoms): from 9 s (432 k-points) to 38 s (8×8×8 k-mesh) on 16 vCPUs (Intel Xeon), summing to 5.6 min.", "r²SCAN single point with Berry-phase polarisation, 4 runs (12 atoms): from 15 s (507 k-points) to 31 s (8×8×8 k-mesh) on 4 vCPUs (Intel Xeon), summing to 1.7 min.", "Together these used 2.0 vCPU-hours."]}}